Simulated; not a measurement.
{"formula": "SiAs2Te4", "space_group": "R-3m", "property": "lattice thermal conductivity", "of": {"temperature_K": 600}, "method": {"name": "the phonons' Boltzmann equation by relaxation times, with three-phonon and isotope scattering but none by electrons, and wave-like tunnelling between branches, on forces from r²SCAN+rVV10", "program": "The DFT code and phono3py 4.13, with our own scripts for the force constants", "known_error": "In our tests near 300 K, some in PBEsol, crystals that were too anharmonic for this method or had imaginary modes came out at 0.3 to 4 times the measured value."}, "notes": ["The crystal is taken as perfectly ordered, and any mixing of its elements on one kind of site, as in a solid solution, would usually lower the conductivity, and greatly if their masses differ widely.", "An element's sites are numbered in the order in which the structure lists them.", "The supercells' electrons are smeared by 0.2 eV, which weakens any anomaly that comes from the Fermi surface.", "The values leave out spin–orbit coupling."], "caution": "Some of these results are doubtful; see the notes after them.", "values": {"conductivity_W_per_m_K": null}, "structure": {"cell": {"a": 4.058, "c": 39.458}, "sites": [["Si", "3a", 0, 0, 0], ["As", "6c", 0, 0, 0.4227], ["Te", "6c", 0, 0, 0.1294], ["Te", "6c", 0, 0, 0.2918]], "relaxed_in": "r²SCAN+rVV10", "starting_structure": "a calculated one from the Alexandria database"}, "ground_state": {"method": "r²SCAN+rVV10", "program": "dft", "energy_above_hull_meV_per_atom": 113, "magnetic_order": "none"}, "notes_on_the_results": {"notes": ["The conductivity isn't settled, since the fitted force constants give imaginary phonons, among them one of 61i cm⁻¹ at Γ, moving the atoms mostly perpendicular to c, with 63% of its kinetic energy on As, 26% on Te (13% on Te2 and 13% on Te1) and 11% on Si. That may be the fit's error or a real instability.", "With the imaginary modes simply left out, phono3py gives 0.61 W/(m K) at 600 K, as a mean over directions, with principal values from 0.40 to 0.71. That is by relaxation times and tunnelling, and without four-phonon scattering. It may be far off, and counts as no value. In our test in DFT, five real crystals with modes of up to 110i cm⁻¹ came out at 0.3 to 1.9 times their measured conductivities.", "In r²SCAN+rVV10 the crystal has no gap, or one of under 0.1 eV. Heat that electrons carry, which is most of a good metal's, is left out, and so is their scattering of phonons. In our test, InAs, InSb and black phosphorus, whose calculated gaps are under 0.1 eV, came within 13% of their measured conductivities. Cu, TiC and θ-TaN came within 15% of the lattice's part in published calculations that have that scattering, but W was 4 times as high. Al was about 2 to 3.5 times as high as published even without it. TiN, HfN, TaC and NbC, which were checked for their high values, were 4 to 9 times as high as published lattice parts.", "Its harmonic spectrum, by frozen waves, leaves it unsettled whether any mode is imaginary. The lowest came out at 84i cm⁻¹ at Γ. This metal's bands cross so steeply that the k-mesh of its ground state shows a gap. In our test on such a metal, KMo₃Se₃, a strongly imaginary mode vanished with three times the k-points along its chains.", "The remaining notes are on the crystal's structure and ground state.", "The ground state's bands, in r²SCAN+rVV10, touch or overlap only slightly, and that functional can close a real gap."]}, "run_times": {"this_property": ["Drawing of randomly displaced supercells: 1 s on 4 vCPUs (AMD EPYC).", "r²SCAN+rVV10 single point, 118 runs: from 11 s (21 atoms, 32 k-points) to 62 s (35 atoms, 54 k-points) on 16 vCPUs (AMD EPYC), summing to 79 min.", "phono3py, harmonic phonons, after a fit of force constants to given forces (7 atoms, 1,521 q-points): 15 s on 16 vCPUs (AMD EPYC).", "phono3py, phonon Boltzmann transport by relaxation times with three-phonon scattering, after a fit of force constants to given forces (7 atoms, 1,521 q-points): 1.8 min on 16 vCPUs (AMD EPYC).", "Together these used 22 vCPU-hours."]}}